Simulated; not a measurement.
{"formula": "CaFeF4", "space_group": "I4/mcm", "property": "relaxed structure and formation energy", "method": {"name": "r²SCAN+U (U = 2.5 eV on Fe)", "program": "dft", "known_error": "On oxides and halides with a U in our tests, it missed measured formation enthalpies by 0.03 eV per atom and volumes by 1% on average. Its competing phases and elements may have used any of our builds. Put on one zero, their energies agreed within 0.13 meV per atom in nine of ten, but about one magnetic run in fifty ended in another state."}, "notes": ["A learned potential took the relaxation's first steps, and DFT finished it. No distortion of lower symmetry was looked for, except any that an order of spins or orbitals brings, so the crystal may be unstable against one.", "The hull is built from a list of measured and predicted phases of these elements, in the same method. Most of those were relaxed by a learned potential and then loosely by DFT, which in a few left the potential's cell as it was.", "The energies of the metals with a U, and of O₂, F₂ and Cl₂, each have a shift that is fitted to measured formation enthalpies.", "In our tests on fluorides of Cr and Co, the method favoured the metal's higher valence by about 0.2 eV per metal atom, which bears on the energy above the hull.", "The formation energy is relative to fcc Ca, Fe's fitted energy and F₂'s fitted energy.", "In our tests on five chlorides and bromides, the gap in r²SCAN with a U was up to 1.5 eV too narrow. We have tested no fluoride, whose gap may be several eV too narrow.", "r²SCAN+U can choose the wrong magnetic order, or give one to a crystal that really has none."], "caution": "Some of these results are doubtful; see the notes after them.", "values": {"formation_energy_eV_per_atom": -3.352, "energy_above_hull_meV_per_atom": 46, "band_gap_eV": 3.31, "gap_is_direct": false, "least_direct_gap_eV": 3.33, "density_g_per_cm3": 3.75, "volume_Å3_per_atom": 12.68, "magnetic_order": "antiferromagnetic", "kind_of_order_is_decided_in_this_method": true, "net_moment_μB_per_formula_unit": 0.0, "dimensions_of_bonding": 3, "is_polar": false, "nearest_neighbours_Å": {"Fe–F": 2.02, "Ca–F": 2.33}, "neighbours": {"Ca": "8 F at 2.33 Å", "Fe": "8 F (4 at 2.02 and 4 at 2.64 Å)", "F": "2 Fe at 2.02 and 2.64 Å and 2 Ca at 2.33 Å"}, "shortest_distances_of_other_pairs_Å": {"Ca–Ca": 3.77, "Fe–Fe": 3.77, "Ca–Fe": 3.78}, "lowest_mixture_of_other_formulas": [{"formula": "CaF2", "space_group": "Fm-3m", "share_of_atoms": 0.5, "formation_energy_eV_per_atom": -4.259, "structure_is_from": "the Materials Project"}, {"formula": "FeF2", "space_group": "P4_2/mnm", "share_of_atoms": 0.5, "formation_energy_eV_per_atom": -2.537, "structure_is_from": "the Materials Project"}], "energy_above_that_mixture_meV_per_atom": 46}, "structure": {"cell": {"a": 5.338, "c": 10.679}, "sites": [["Ca", "4a", 0, 0, 0.25], ["Fe", "4d", 0, 0.5, 0], ["F", "16l", 0.1996, 0.6996, 0.1265]], "relaxed_in": "r²SCAN+U (U = 2.5 eV on Fe)", "before_relaxation": {"source": "a calculated one from the Alexandria database", "space_group": "I4/mcm", "cell": {"a": 5.421, "c": 10.816}, "sites": [["Ca", "4a", 0, 0, 0.25], ["Fe", "4d", 0, 0.5, 0], ["F", "16l", 0.1978, 0.6978, 0.1268]]}}, "notes_on_the_results": {"notes": ["Through its 8 F, Ca shares edges with 4 Ca and 8 Fe. Through its 8 F, Fe shares edges with 8 Ca and 4 Fe.", "Learned potentials relaxed some other structures of this formula and put them higher, and DFT didn't calculate them, so one may still be lower.", "Occupations of the d shells' natural orbitals, out of 1 for each spin, with U = 2.5 eV on Fe: Fe, majority 1.00 × 4, 0.99 and minority 1.00, 0.10, 0.04, 0.03 × 2.", "The electrons with a U may settle in several states, and this is the lowest that a search found in this cell.", "The band gap is indirect, from the zone-boundary point k = (0.5, 0.5, 0) to Γ. The least direct gap lies at Γ. Here k is in the reciprocal axes of the conventional cell."]}, "run_times": {"relaxation_and_ground_state": ["The learned potential PET-OMat, first guess at the structure, which DFT may not use (12 atoms): 8 s on 4 vCPUs (Intel Xeon).", "r²SCAN+U single point (12 atoms, 75 k-points, spin-polarised): 16 s on 4 vCPUs (AMD EPYC).", "r²SCAN+U search for the lowest filling of the orbitals, 2 runs (12 atoms, 16 k-points, spin-polarised, light settings): 8 to 64 s each on 4 vCPUs (AMD EPYC).", "r²SCAN+U single point, 16 runs: from 5 s (12 atoms, 36 k-points, light settings) to 25 s (24 atoms, 32 k-points, spin-polarised, light settings) on 4 vCPUs (AMD EPYC), summing to 3.4 min.", "r²SCAN+U relaxation (12 atoms, 75 k-points, spin-polarised, 6 steps): 20 s on 4 vCPUs (AMD EPYC).", "r²SCAN+U single point with band energies, 2 runs (12 atoms, 245 k-points, spin-polarised): 10 s (bands at 33 k-points) and 17 s (bands at 103 k-points) on 16 vCPUs (AMD EPYC).", "Together these used 28 vCPU-minutes."]}}